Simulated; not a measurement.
{"formula": "C17H14N2O", "space_group": "P-1", "property": "band gap under pressure", "method": {"name": "r²SCAN+rVV10, from cells of slightly less and more volume with the shape and atoms relaxed, at 0 K", "program": "dft", "known_error": "In our tests of r²SCAN on nine mostly stiff crystals without moments, the gap's dE/d ln V was on average 1.0 eV from the measured one and its dE/dP 7 meV per GPa, though a soft crystal's error per GPa can be many times that."}, "notes": ["Its molecules, chains or layers are only weakly bound to one another, so the modulus, and any slope per GPa, is rough.", "The remaining notes are on the crystal's structure and ground state.", "In a crystal of molecules, the gap in r²SCAN+rVV10 was typically 35 to 45% narrower than by G₀W₀ in our tests."], "caution": "Some of these results are doubtful; see the notes after them.", "structure": {"cell": {"a": 7.586, "b": 9.4, "c": 9.575, "alpha": 94.69, "beta": 96.58, "gamma": 106.46}, "sites": [["C", "2i", 0.0107, 0.4332, 0.2062], ["C", "2i", 0.0397, 0.5392, 0.323], ["C", "2i", 0.071, 0.3061, 0.0141], ["C", "2i", 0.1022, 0.7717, 0.9548], ["C", "2i", 0.1448, 0.4377, 0.1148], ["C", "2i", 0.1419, 0.2025, 0.4749], ["C", "2i", 0.1574, 0.2592, 0.9053], ["C", "2i", 0.2072, 0.6524, 0.347], ["C", "2i", 0.2354, 0.9092, 0.0334], ["C", "2i", 0.2954, 0.7423, 0.7677], ["C", "2i", 0.3103, 0.5543, 0.1388], ["C", "2i", 0.3424, 0.8848, 0.7243], ["C", "2i", 0.3407, 0.66, 0.2557], ["C", "2i", 0.3999, 0.6464, 0.7384], ["C", "2i", 0.3988, 0.1648, 0.3741], ["C", "2i", 0.4483, 0.3086, 0.3338], ["C", "2i", 0.4955, 0.9309, 0.6556], ["H", "2i", 0.0639, 0.4672, 0.6069], ["H", "2i", 0.0341, 0.1384, 0.53], ["H", "2i", 0.0798, 0.2344, 0.3781], ["H", "2i", 0.1939, 0.9298, 0.1365], ["H", "2i", 0.2255, 0.3024, 0.5449], ["H", "2i", 0.2351, 0.736, 0.4382], ["H", "2i", 0.2429, 1.0075, 0.978], ["H", "2i", 0.2605, 0.96, 0.7436], ["H", "2i", 0.375, 0.8969, 0.0501], ["H", "2i", 0.3633, 0.5355, 0.7718], ["H", "2i", 0.37, 0.3857, 0.3558], ["H", "2i", 0.4152, 0.5615, 0.0694], ["H", "2i", 0.4715, 0.748, 0.2763], ["H", "2i", 0.4649, 0.9585, 0.3772], ["O", "2i", 0.2523, 0.1077, 0.4422], ["N", "2i", 0.1382, 0.6946, 0.8389], ["N", "2i", 0.2322, 0.2189, 0.8176]], "relaxed_in": "r²SCAN+rVV10", "starting_structure": "a measured one from the Crystallography Open Database"}, "values": {"gap_slope_with_pressure_meV_per_GPa": -65.2, "gap_slope_with_log_volume_eV": 0.76, "least_direct_gap_slope_with_log_volume_eV": 0.65, "hydrostatic_bulk_modulus_GPa": 11.6}, "ground_state": {"method": "r²SCAN+rVV10", "program": "dft", "energy_above_hull_meV_per_atom": 205, "band_gap_eV": 3.39, "magnetic_order": "none"}, "notes_on_the_results": {"notes": ["With 2% less and more volume (steps of 0.02 in ln V), and the shape and atoms relaxed, the pressure changes by +0.25 and −0.21 GPa, which is a bulk modulus of 11.6 GPa. Each 1% of volume changes a by 0.41%, b by 0.18% and c by 0.42%, and the angles too.", "The r²SCAN+rVV10 gap changes by −15 meV when squeezed and by +15 meV when stretched, so dE/d ln V is 0.76 eV and dE/dP is −65.2 meV per GPa.", "The least direct gap changes by −13 meV when squeezed and by +13 meV when stretched, so its dE/d ln V is 0.65 eV and its dE/dP is −56.0 meV per GPa.", "A slope of under 1 eV in the volume is within the method's error, so even its sign is unsure."]}, "run_times": {"this_property": ["r²SCAN+rVV10 relaxation in a fixed cell, 11 runs (68 atoms, 72 k-points): from 43 s (1 step) to 4.6 min (10 steps) on 16 vCPUs (Intel Xeon), summing to 30 min.", "r²SCAN+rVV10 single point with band energies, 3 runs (68 atoms, 18 k-points, bands at 67 k-points): 24 to 59 s each on 16 vCPUs (Intel Xeon), summing to 2.4 min.", "Together these used 8.5 vCPU-hours."]}}